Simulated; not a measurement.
{"formula": "CaScO(BO3)", "space_group": "Pnma", "property": "spin–orbit splittings at the band edges", "method": {"name": "r²SCAN with spin–orbit coupling", "program": "dft", "known_error": "In our tests on 11 semiconductors with no atom heavier than tellurium, r²SCAN's split-off energies were typically 5% under the measured ones (in Carrier and Wei, arXiv:cond-mat/0403409), while its gaps are usually too narrow, and its spin splittings have had only one test against measurement (Sakano et al., arXiv:1205.3005)."}, "notes": ["The bands, and so the gap, were made self-consistent with spin–orbit coupling, with no atom moved.", "The crystal has an inversion, which with time reversal keeps every level twofold, so no band's spins are split.", "The remaining notes are on the crystal's structure and ground state.", "The gap in r²SCAN is typically 20 to 30% too narrow, by our tests."], "structure": {"cell": {"a": 10.272, "b": 3.349, "c": 9.387}, "sites": [["Ca", "4c", 0.089, 0.25, 0.1563], ["Sc", "4c", 0.1085, 0.25, 0.5733], ["B", "4c", 0.1966, 0.25, 0.8649], ["O", "4c", 0.0028, 0.25, 0.3839], ["O", "4c", 0.0635, 0.25, 0.8752], ["O", "4c", 0.2576, 0.25, 0.7339], ["O", "4c", 0.2682, 0.25, 0.9897]], "relaxed_in": "r²SCAN", "starting_structure": "a measured one from the Crystallography Open Database"}, "values": {"r²SCAN_gap_without_the_coupling_eV": 4.83, "r²SCAN_gap_with_the_coupling_eV": 4.83, "valence_top_at": "Γ", "conduction_bottom_at": "Γ", "valence_spin_splitting_meV": 0, "valence_spin_splitting_coefficient_α_eV_Å": 0, "conduction_spin_splitting_meV": 0, "conduction_spin_splitting_coefficient_α_eV_Å": 0}, "ground_state": {"method": "r²SCAN", "program": "dft", "energy_above_hull_meV_per_atom": 0, "magnetic_order": "none"}, "notes_on_the_results": {"notes": ["Without the coupling, neither edge is a threefold level that lies clear of the other bands, so no split-off energy is given."]}, "run_times": {"this_property": ["r²SCAN+SOC single point with band energies (28 atoms, 32 k-points, with a search for the band edges): 11 min on 16 vCPUs (AMD EPYC)."]}}